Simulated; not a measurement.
{"formula": "BaCdS2", "space_group": "Pnma", "property": "electric field gradients and quadrupole couplings", "method": {"name": "r²SCAN+rVV10", "program": "dft", "known_error": "In our tests on 74 crystals, 83 quadrupole couplings of various elements lay typically 10% from the measured ones, and within 25% four times in five, though small ones can be far off."}, "notes": ["The gradients are for atoms at rest. Vzz is the tensor's principal value of largest size. A coupling is the size of eQVzz/h, for the isotope's tabulated quadrupole moment Q (Stone, IAEA, INDC(NDS)-0833, 2021). A site's number counts its element's sites in the structure's order.", "The remaining notes are on the crystal's structure and ground state.", "The gap in r²SCAN+rVV10 is typically 20 to 30% too narrow, by our tests."], "caution": "Some of these results are doubtful; see the notes after them.", "structure": {"cell": {"a": 7.245, "b": 4.188, "c": 13.873}, "sites": [["Ba", "4c", 0.1296, 0.25, 0.142], ["Cd", "4c", 0.3866, 0.25, 0.8915], ["S", "4c", 0.1113, 0.25, 0.7452], ["S", "4c", 0.233, 0.25, 0.4762]], "relaxed_in": "r²SCAN+rVV10", "starting_structure": "a calculated one from the Materials Project"}, "values": {"sites": {"Ba": {"Vzz_1e21_V_per_m2": 4.14, "asymmetry": 0.52, "isotope": "137Ba", "quadrupole_coupling_size_MHz": 23.6, "highest_NQR_line_MHz": 12.3}, "Cd": {"Vzz_1e21_V_per_m2": 12.0, "asymmetry": 0.48}, "S1": {"Vzz_1e21_V_per_m2": 9.42, "asymmetry": 0.14, "Vzz_axis": "towards a neighbouring Cd", "isotope": "33S", "quadrupole_coupling_size_MHz": 15.8, "highest_NQR_line_MHz": 7.93}, "S2": {"Vzz_1e21_V_per_m2": -5.47, "asymmetry": 0.95, "Vzz_axis": "at 87° to its shortest bond (to Cd)", "isotope": "33S", "quadrupole_coupling_size_MHz": 9.18, "highest_NQR_line_MHz": 5.24}}}, "ground_state": {"method": "r²SCAN+rVV10", "program": "dft", "energy_above_hull_meV_per_atom": 12, "magnetic_order": "none"}, "notes_on_the_results": {"notes": ["By Löwdin's projections, S1's p orbital along the axis of Vzz holds 1.60 electrons, and the two across it 1.68 each on average; S2's p orbital along the axis of Vzz holds 1.75 electrons, and the two across it 1.66 each on average. These counts move charge from anions to cations, so they compare only between sites with like neighbours, and to about 0.03 electron. In our tests an imbalance of under 0.2 electron followed the gradient poorly.", "Where the asymmetry is near 1, Vzz's sign and axis say little.", "The remaining notes are on the crystal's structure and ground state.", "The crystal's relaxation moved far from the starting structure.", "Learned potentials relaxed some other structures of this formula and put them higher, and DFT didn't calculate them, so one may still be lower."]}, "run_times": {"this_property": ["r²SCAN+rVV10 single point with electric field gradients (16 atoms, 135 k-points): 11 s on 16 vCPUs (AMD EPYC).", "r²SCAN+rVV10 single point (16 atoms, 135 k-points): 13 s on 16 vCPUs (AMD EPYC).", "Together these used 6.4 vCPU-minutes."]}}